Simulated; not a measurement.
{"compound": "Fe(C5H4SiMe3)2", "formula": "C16H26FeSi2", "g_per_mol": 330.4, "ligands_with_charges_guessed_from_their_bond_lengths": {"C5H4SiMe3": "C[Si](C)(C)c1cc[cH-]c1, bound by 5 C"}, "crystal": "The start is a measured structure (at 173 K, Foucher et al., 1995, doi:10.1107/S0108270195003155; COD 2003892). As it's used here, it's in P2_1/c and is made of molecules, with 2 C16H26FeSi2 in a primitive cell.", "method": "Plane-wave PAW DFT in VASP 6.6.1, at 520 eV, without spin–orbit coupling. rev-vdW-DF2 relaxed the crystal, with its cell and in its starting symmetry unless a mode at Γ proved clearly unstable, and the free molecule. r²SCAN-D4, r²SCAN+rVV10 and, in all but the dearest crystals, PBE0-D4 are single points on those structures. The compound is taken to stay this crystal and to evaporate whole: melting, other crystal forms, the loss of a ligand and decomposition weren't calculated, so a value doesn't show that it can be sublimed. Each molecule is in a cube that keeps it over 9 Å from its images, with a dipole correction. The crystal's k-mesh is 3×2×1 for its energies, in a primitive cell of 6.1×8.0×16.8 Å. PBE0's exact exchange is cut off at 7 Å in both phases. No larger or smaller molecule was tried in the vapour. Every method shares rev-vdW-DF2's harmonic vibrations. The crystal has no thermal expansion or disorder, which overstates the entropy of sublimation and the pressure. The gas is ideal, with one conformer and any mirror image. Above its melting point the real pressure is the liquid's, which is lower. The vibrations come from finite differences, of 0.007 Å in the gas and 0.007 Å in the crystal, in a cell of 360 atoms at one k-point, with Phonopy and no dipole–dipole correction. Imaginary modes count as real, and none as under 8 cm⁻¹. By our own approximation, each group that can turn has a weak further spring, so that its entropy tends to a free rotor's and doesn't grow without limit.", "known_errors": ["In a check against measurements, rev-vdW-DF2 met our marks for enthalpies and temperatures, but missed our mark for changes between like compounds. They're mostly halides, carbonyls, cyclopentadienyls and β-diketonates, with no amide or alkoxide. Some vibrations, single points and gases' shapes were redone after its first scores.", "On 69 measured crystals the enthalpy's mean error was 13% in rev-vdW-DF2, 13% in r²SCAN-D4, 19% in r²SCAN+rVV10 and 11% in PBE0-D4, with biases of +8%, +3%, +17% and +3%. Part of that is the measurements', as two of one compound differ by 13% on average, in the 39 that have several. In rev-vdW-DF2 the change between 92 like pairs was off by 14 kJ/mol (81% of its mean size), with the right sign in 40 of the 53 changes of 10 kJ/mol or more.", "On 29, the kelvins at which a measured pressure is reached were off by 8%, 12%, 8% and 12%, in that order of methods, and the pressures by a mean 1.0, 1.6, 1.0 and 1.7 powers of ten. For the 16 metal-organics, hypothetical packings included, log10 of the calculated pressure over the measured one averaged +1.2, +1.9, +0.1 and +2.4, and 9 M(acac)3's entropies of sublimation were 12 to 20% too high, which r²SCAN+rVV10's high enthalpies offset.", "Hypothetical packings were off by 24% in 25 enthalpies and 15% in 6 temperatures, in rev-vdW-DF2. The worst temperature, ZrBr4's, was off by -44%.", "A second DFT program, our DFT code, repeated 44 early crystals' static energies on the same structures. It differed by a mean 1.5% in r²SCAN+rVV10, but was always lower in rev-vdW-DF2: by 4 to 7% for compounds with carbon, and by up to 18% for halides.", "In small crystals, 680 eV (six tested) or finer grids (five) moved the static energies by 0.6% at most. Another 3 Å on the least vacuum and the mesh's least repeat (eleven) moved them by up to 0.3%, or 2% in SbI3. A larger cell for the vibrations moved six crystals' entropies by up to 1.6%, and their lowest optical modes by up to 7%, but in 39 whose first cell had forces of over 0.04 eV/Å it moved the entropy by up to 6%, and in 17 of those a low mode by 10 to 58%. ", "For a random 30 early molecules of over 35 atoms, a longer search of the gas's shapes, from another seed, gained at most 0.6 kJ/mol (0.3% of the static energy). "], "spin": {"net_unpaired_electrons": "0", "about": "No other spin of the crystal's own molecule was calculated."}, "sublimation": [{"change": "Fe(C5H4SiMe3)2, crystal → Fe(C5H4SiMe3)2, gas", "static_energy_kJ_per_mol": {"rev-vdW-DF2": 116.6, "r²SCAN-D4": 102.6, "r²SCAN+rVV10": 118.7, "PBE0-D4": 101.2, "range": "17.5 kJ/mol, 16% of their mean size"}, "enthalpy_at_298_K_kJ_per_mol": {"rev-vdW-DF2": 111.5, "r²SCAN-D4": 97.5, "r²SCAN+rVV10": 113.6, "PBE0-D4": 96.1, "range": "17.5 kJ/mol, 17% of their mean size"}, "entropy_at_298_K_and_1_bar_J_per_mol_K": 247, "zero_point_change_kJ_per_mol": -4.5}], "vapour_pressure_over_the_crystal": {"°C": [25, 50, 100, 150], "log10_Pa": {"r²SCAN-D4": [0.8, 2.1, 4.2, 5.8], "r²SCAN+rVV10": [-2.0, -0.5, 2.0, 3.8], "PBE0-D4": [1.0, 2.3, 4.4, 6.0]}, "K_at_which_it_is_133_Pa_(1_Torr)": {"rev-vdW-DF2": 370, "r²SCAN-D4": 323, "r²SCAN+rVV10": 377, "PBE0-D4": 319, "range": "58 K, 17% of their mean size"}}, "parts_of_the_first_static_energy_kJ_per_mol": {"parting_the_rigid_molecules_in_rev-vdW-DF2": 127.1, "their_relaxing_in_the_gas_in_rev-vdW-DF2": -10.4, "the_D4_term_of_r²SCAN-D4": 77.2, "the_D4_term_of_PBE0-D4": 126.0}, "in_rev-vdW-DF2": {"mean_bonds_Å": {"measured": {"Fe–C": 2.052}, "relaxed_crystal": {"Fe–C": 2.046}, "gas": {"Fe–C": 2.038}}, "crystal": {"density_g_per_cm3": 1.345, "short_contacts_between_molecules_Å": {"H···H": 2.29, "C···H": 2.89, "C···C": 3.61}, "lowest_optical_modes_at_Γ_cm-1": "29 35 47 50 53 57 61 62 62 69 76 83", "space_group": "P2_1/c", "hall_symbol": "-P 2ybc", "cell_Å_and_degrees": [6.094, 7.98, 16.842, 90.0, 94.897, 90.0], "fractional_sites": "Fe 0.0000 0.5000 0.5000; Si 0.2562 0.2408 0.6534; C 0.4307 0.2864 0.7488; C 0.4302 0.1364 0.5809; C 0.0193 0.1010 0.6741; C 0.1184 0.7132 0.5556; C 0.9079 0.6705 0.5817; C 0.2641 0.5749 0.5739; C 0.9246 0.5065 0.6158; C 0.1458 0.4445 0.6118; H 0.5017 0.1714 0.7767; H 0.5686 0.3709 0.7384; H 0.3307 0.3482 0.7919; H 0.3294 0.0949 0.5271; H 0.5580 0.2219 0.5619; H 0.5128 0.0251 0.6083; H 0.9082 0.0816 0.6198; H 0.9218 0.1534 0.7205; H 0.0796 0.9768 0.6948; H 0.1593 0.8290 0.5260; H 0.7601 0.7474 0.5753; H 0.4354 0.5679 0.5599; H 0.7906 0.4376 0.6398"}, "gas": {"Fe(C5H4SiMe3)2": {"search": "The learned potential OrbMol-v2 relaxed 32 shaken starts, with any groups turned, and no other isomer tried. DFT relaxed the shape that it has in the crystal's start, and the potential's lowest. The second ended lower, by 7.7 kJ/mol. One ring was then turned halfway to its next atom and it was relaxed again, which lowered it by 0.9 kJ/mol.", "ligand_atoms_at_bonding_distance": "Fe has 10 C", "dipole_D": 0.11, "symmetry_within_0.3_Å": {"symmetry_number": 2, "is_chiral": true}, "lowest_modes_cm-1": "15 50 50 65 75 110 124 128 130 130 135 148", "structure_Å": "Fe -0.338 0.380 0.087; Si -1.362 -2.392 1.997; Si 2.058 1.610 -2.177; C -2.596 -3.801 1.790; C -1.805 -1.418 3.546; C 0.371 -3.116 2.122; C 3.638 2.630 -2.059; C 2.484 -0.092 -2.859; C 0.838 2.505 -3.297; C -2.086 0.449 -0.958; C -1.133 -0.378 -1.633; C 0.887 0.655 1.697; C 0.074 1.812 1.477; C -2.293 -0.100 0.348; C -0.751 -1.430 -0.740; C 1.650 0.420 0.508; C 0.344 2.291 0.155; C -1.468 -1.276 0.504; C 1.327 1.434 -0.468; H -2.567 -4.489 2.650; H -3.624 -3.416 1.699; H -2.378 -4.386 0.882; H -1.123 -0.569 3.710; H -2.829 -1.016 3.480; H -1.763 -2.064 4.438; H 1.136 -2.336 2.255; H 0.627 -3.683 1.213; H 0.443 -3.811 2.975; H 3.433 3.632 -1.650; H 4.108 2.757 -3.048; H 4.373 2.144 -1.396; H 2.955 -0.009 -3.851; H 1.594 -0.732 -2.959; H 3.197 -0.614 -2.199; H -0.113 1.959 -3.391; H 0.610 3.510 -2.907; H 1.258 2.632 -4.308; H -2.548 1.350 -1.357; H -0.750 -0.222 -2.639; H 0.904 0.048 2.600; H -0.642 2.235 2.180; H -2.945 0.321 1.112; H -0.018 -2.206 -0.958; H 2.343 -0.407 0.358; H -0.140 3.145 -0.317"}}}, "run_times": ["r²SCAN single point on a molecule, to choose its spin, in VASP (45 atoms): 77 s on 16 vCPUs (Intel Xeon).", "rev-vdW-DF2 relaxation of a crystal and its cell in VASP (90 atoms): 622 s on 16 vCPUs (Intel Xeon).", "rev-vdW-DF2 force constants of a crystal by finite differences in VASP, 12 runs (360 atoms): 3,201 to 6,653 s each on 32 vCPUs (AMD EPYC, Intel Xeon).", "phonons and free energies from the force constants, in Phonopy (90 atoms): 5 s on 4 vCPUs (Intel Xeon).", "single points on a crystal, up to r²SCAN+rVV10, in VASP (90 atoms): 212 s on 16 vCPUs (AMD EPYC).", "single points on a crystal, up to PBE0, in VASP (90 atoms): 1,463 s on 16 vCPUs (AMD EPYC).", "rev-vdW-DF2 single point on a molecule in its crystal's shape, in VASP (45 atoms): 254 s on 16 vCPUs (AMD EPYC).", "a search of a molecule's shapes, with the learned potential OrbMol-v2 (45 atoms): 367 s on 8 vCPUs (AMD EPYC).", "rev-vdW-DF2 relaxation of a molecule in VASP, 3 runs (45 atoms): 708 to 1,733 s each on 16 vCPUs (AMD EPYC, Intel Xeon).", "rev-vdW-DF2 force constants of a molecule by finite differences in VASP, 4 runs (45 atoms): 1,258 to 2,625 s each on 16 vCPUs (AMD EPYC).", "single points on a molecule, up to r²SCAN+rVV10, in VASP (45 atoms): 418 s on 16 vCPUs (AMD EPYC).", "single points on a molecule, up to PBE0, in VASP (45 atoms): 310 s on 16 vCPUs (Intel Xeon)."]}